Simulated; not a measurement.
{"formula": "C5H6OS2", "space_group": "P2_1/c", "property": "relaxed structure and formation energy", "method": {"name": "r²SCAN+rVV10", "program": "dft", "known_error": "On molecular and organic crystals with hydrogen in our tests, none with a Hubbard U, it put 14 formation energies 0.1 eV per atom below their measured enthalpies, and made volumes 5% too small, on average. Its competing phases and elements may have used any of our builds. Put on one zero, their energies agreed within 0.13 meV per atom in nine of ten, but about one magnetic run in fifty ended in another state."}, "notes": ["A learned potential took the relaxation's first steps, and DFT finished it. No distortion of lower symmetry was looked for, except any that an order of spins or orbitals brings, so the crystal may be unstable against one.", "The hull is built from a list of measured and predicted phases of these elements, in the same method. Most of those were relaxed by a learned potential and then loosely by DFT, which in a few left the potential's cell as it was.", "The formation energy leaves out zero-point energy, which matters with so much hydrogen.", "The cohesive energy is relative to free atoms, and not to free molecules.", "An organic compound can lie far above the hull and still keep, since its bonds change only over high barriers.", "The groups are judged by their atoms' distances, and leave out bonds to metals.", "A label such as C1 counts that element's sites, in the structure's order.", "The formation energy is relative to graphite, H₂ molecules, O₂ molecules and orthorhombic S₈.", "Our list of phases has no other structure of this formula, so none was compared.", "In a crystal of molecules, the gap in r²SCAN+rVV10 was typically 35 to 45% narrower than by G₀W₀ in our tests."], "values": {"formation_energy_eV_per_atom": -0.172, "energy_above_hull_meV_per_atom": 149, "cohesive_energy_eV_per_atom": 4.57, "band_gap_eV": 3.35, "gap_is_direct": false, "least_direct_gap_eV": 3.42, "density_g_per_cm3": 1.6, "volume_Å3_per_atom": 10.82, "magnetic_order": "none", "covalent_groups_of_non_metals_per_formula_unit": {"C5H6OS2": 1}, "dimensions_of_bonding": 0, "is_polar": false, "nearest_neighbours_Å": {"C–H": 1.09, "C–O": 1.21, "C–C": 1.35, "C–S": 1.74}, "neighbours": {"C1 and C3": "3 H at 1.09 Å and 1 C at 1.49 Å", "C2 and C4": "2 C at 1.35 to 1.49 Å (127° apart) and 1 S at 1.74 to 1.75 Å", "C5": "1 O at 1.21 Å and 2 S at 1.77 Å", "H1, H2, H3, H4, H5 and H6": "1 C at 1.09 Å", "O": "1 C at 1.21 Å", "S1 and S2": "2 C at 1.74 to 1.77 Å (98° apart)"}, "lowest_mixture_of_other_formulas": [{"formula": "CH4", "space_group": "I-43m", "share_of_atoms": 0.357, "formation_energy_eV_per_atom": -0.258, "structure_is_from": "the Materials Project"}, {"formula": "C", "share_of_atoms": 0.286}, {"formula": "H2O", "space_group": "R-3", "share_of_atoms": 0.214, "formation_energy_eV_per_atom": -1.067, "structure_is_from": "the Materials Project"}, {"formula": "S", "share_of_atoms": 0.143}], "energy_above_that_mixture_meV_per_atom": 149}, "measured": ["Measured at 100 K: a = 3.907 Å, b = 12.194 Å, c = 13.416 Å and β = 92.04° (Chandrasekaran et al., Inorganic Chemistry, 2009; COD 4301580). The relaxed volume is 5.2% smaller. In the measured cell, the relaxed fractional coordinates put every atom but H within 0.15 Å of its measured place, and every H within 0.31 Å. A measured place of H is often rough, above all where it was found with X-rays, which hardly see H and put it too near the atom that it is bonded to.", "Measured: volume 11.41 Å³/atom (100 K, diffraction)."], "structure": {"cell": {"a": 3.802, "b": 12.034, "c": 13.242, "beta": 89.87}, "sites": [["C", "4e", 0.0324, 0.1059, 0.0754], ["C", "4e", 0.0862, 0.1848, 0.5988], ["C", "4e", 0.0606, 0.648, 1.0002], ["C", "4e", 0.1268, 0.2095, 0.1307], ["C", "4e", 0.3778, 0.1671, 0.7794], ["H", "4e", 0.1009, 0.6246, 0.4952], ["H", "4e", 0.143, 0.1108, 0.4521], ["H", "4e", 0.139, 0.5529, 0.3788], ["H", "4e", 0.1756, 0.7173, 0.0414], ["H", "4e", 0.2672, 0.0572, 0.0581], ["H", "4e", 0.2646, 0.5851, 0.989], ["O", "4e", 0.4902, 0.6339, 0.6429], ["S", "4e", 0.2264, 0.0802, 0.6808], ["S", "4e", 0.3088, 0.1913, 0.2502]], "relaxed_in": "r²SCAN+rVV10", "before_relaxation": {"source": "a measured one from the Crystallography Open Database", "space_group": "P2_1/c", "cell": {"a": 3.907, "b": 12.194, "c": 13.416, "beta": 92.04}, "sites": [["C", "4e", 0.0127, 0.1061, 0.082], ["C", "4e", 0.0665, 0.1868, 0.6039], ["C", "4e", 0.0902, 0.6514, 0.9948], ["C", "4e", 0.1106, 0.2101, 0.1363], ["C", "4e", 0.3679, 0.1663, 0.7826], ["H", "4e", 0.0866, 0.6242, 0.4841], ["H", "4e", 0.0883, 0.1211, 0.4637], ["H", "4e", 0.1558, 0.5658, 0.3799], ["H", "4e", 0.1965, 0.7148, 0.0285], ["H", "4e", 0.2169, 0.0605, 0.0746], ["H", "4e", 0.2646, 0.5953, 0.984], ["O", "4e", 0.4971, 0.6325, 0.6408], ["S", "4e", 0.2104, 0.0815, 0.6842], ["S", "4e", 0.3036, 0.1932, 0.2552]]}}, "notes_on_the_results": {"notes": ["Its volume ends 5% smaller than in the measured structure from which it began. The calculation leaves out thermal and zero-point expansion.", "The strongest bonds, judged by their lengths, form separate C₅H₆OS₂ groups, and the shortest contact between those is H–H at 2.41 Å. Between atoms other than H it is C–C at 3.25 Å.", "No moments survive from a start with parallel spins.", "The band gap is indirect, from a point near k = (0.24, 0, 0.02) to a point near k = (0.48, 0, 0.29). The least direct gap lies at the zone-boundary point k = (0.5, 0, 0). Here k is in the reciprocal axes of the conventional cell."]}, "run_times": {"relaxation_and_ground_state": ["The learned potential PET-MAD, first guess at the structure, which DFT may not use (56 atoms): 23 s on 4 vCPUs (AMD EPYC).", "r²SCAN+rVV10 single point (56 atoms, 20 k-points, spin-polarised): 17 s on 16 vCPUs (AMD EPYC).", "r²SCAN+rVV10 relaxation, 3 runs (56 atoms): from 12 s (20 k-points, 2 steps) to 27 s (20 k-points, 12 steps) on 16 vCPUs (AMD EPYC), summing to 63 s.", "r²SCAN+rVV10 single point with band energies, 3 runs (56 atoms, 20 k-points): from 13 s (bands at 20 k-points) to 24 s (bands at 70 k-points) on 16 vCPUs (AMD EPYC), summing to 52 s.", "Together these used 37 vCPU-minutes."]}}